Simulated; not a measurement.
{"formula": "AgVO2(IO3)2", "space_group": "Pccn", "property": "relaxed structure and ground state", "method": {"name": "BLYP", "program": "dft", "in_general": "The crystal is relaxed with density functional theory in a plane-wave PAW code, using BLYP, a GGA functional, with spin. DFT starts from a learned potential's guess (PET-MAD or PET-OMat) where that lies near the starting structure, and from the starting structure too where the guess goes far. A few collinear magnetic orders are tried wherever a moment survives, and the relaxation keeps the starting symmetry unless such an order lowers it. All this is at 0 K, for perfectly ordered crystals, without zero-point energy, spin–orbit coupling, a Hubbard U or long-range dispersion forces."}, "structure": {"cell": {"a": 11.062, "b": 19.962, "c": 14.383}, "sites": [["Ag", "8e", 0.2247, 0.1502, 0.2465], ["Ag", "8e", 0.2387, 0.1366, 0.0055], ["V", "8e", 0.2233, 0.6129, 0.2366], ["V", "8e", 0.2266, 0.6154, 0.9913], ["I", "8e", 0.003, 0.5193, 0.3769], ["I", "8e", 0.0242, 0.2134, 0.6243], ["I", "8e", 0.0306, 0.6987, 0.6203], ["I", "8e", 0.0524, 0.0106, 0.3744], ["O", "8e", 0.0998, 0.1304, 0.6184], ["O", "8e", 0.0927, 0.0941, 0.1221], ["O", "8e", 0.084, 0.1324, 0.8848], ["O", "8e", 0.13, 0.092, 0.3792], ["O", "8e", 0.1092, 0.2426, 0.7301], ["O", "8e", 0.1193, 0.6673, 0.7241], ["O", "8e", 0.105, 0.2443, 0.028], ["O", "8e", 0.1047, 0.541, 0.2722], ["O", "8e", 0.1104, 0.5339, 0.474], ["O", "8e", 0.1354, 0.6748, 0.5231], ["O", "8e", 0.1167, 0.6674, 0.0138], ["O", "8e", 0.1273, 0.5315, 0.9792], ["O", "8e", 0.1294, 0.5261, 0.7735], ["O", "8e", 0.1317, 0.6749, 0.2248], ["O", "8e", 0.2438, 0.6246, 0.8737], ["O", "8e", 0.242, 0.5818, 0.1253]], "relaxed_in": "BLYP", "starting_structure": "a measured one from the Crystallography Open Database", "before_relaxation": {"space_group": "Pccn", "cell": {"a": 10.709, "b": 17.599, "c": 14.286}, "sites": [["Ag", "8e", 0.2408, 0.135, 0.2419], ["Ag", "8e", 0.2472, 0.1305, 0.0127], ["V", "8e", 0.2363, 0.605, 0.2347], ["V", "8e", 0.2375, 0.6113, 0.9906], ["I", "8e", 0.0036, 0.5125, 0.3763], ["I", "8e", 0.014, 0.217, 0.6242], ["I", "8e", 0.0176, 0.7065, 0.6231], ["I", "8e", 0.0403, 0.0181, 0.3755], ["O", "8e", 0.0689, 0.1196, 0.6229], ["O", "8e", 0.0716, 0.1034, 0.1226], ["O", "8e", 0.1015, 0.1341, 0.8796], ["O", "8e", 0.1036, 0.1126, 0.3793], ["O", "8e", 0.107, 0.2466, 0.7253], ["O", "8e", 0.1085, 0.6657, 0.7213], ["O", "8e", 0.1101, 0.2498, 0.0274], ["O", "8e", 0.112, 0.5272, 0.2759], ["O", "8e", 0.1161, 0.5231, 0.4722], ["O", "8e", 0.1189, 0.6729, 0.5283], ["O", "8e", 0.1263, 0.6679, 0.024], ["O", "8e", 0.1288, 0.5194, 0.9771], ["O", "8e", 0.1345, 0.5142, 0.778], ["O", "8e", 0.1404, 0.674, 0.2209], ["O", "8e", 0.242, 0.6294, 0.8755], ["O", "8e", 0.2495, 0.5663, 0.1263]]}}, "values": {"volume_Å3_per_atom": 16.54, "density_g_per_cm3": 4.52, "formation_energy_eV_per_atom": -0.824, "band_gap_eV": 1.33, "least_direct_gap_eV": 1.33, "magnetic_order": "none"}, "measured": ["The calculation began from the structure of COD 7024505 (Sun et al., Dalton transactions (Cambridge, England : 2003), 2010, doi:10.1039/b917907k)."], "notes_on_the_results": {"notes": ["Relaxed AgVO₂(IO₃)₂: space group Pccn, 192 atoms in the primitive cell, 16.54 Å³ per atom, 4.52 g/cm³", "Neighbours: Ag1 has 6 O at 2.47 to 2.93 Å [distorted AgO₆ trigonal prism]. Ag2 has 6 O (5 at 2.42 to 2.63 and 1 at 2.96 Å) [distorted AgO₆ trigonal prism]. V1 and V2 have 6 O (2 at 1.61 to 1.73, 3 at 1.99 to 2.06 and 1 at 2.44 Å, the nearest two 102 to 105° apart) [VO₆ octahedron, uneven bonds, angles 75 to 105°]. I1, I2, I3 and I4 have 3 O at 1.83 to 1.93 Å [IO₃ trigonal pyramid]. O1, O2, O4 and O5 have 1 I at 1.83 to 1.88 Å and 2 Ag at 2.42 to 2.70 Å. O3 and O7 have 1 I at 1.83 to 1.85 Å and 2 Ag (1 at 2.44 to 2.63 and 1 at 2.93 to 2.96 Å). O6, O8, O10 and O12 have 1 I at 1.88 to 1.93 Å and 1 V at 1.99 to 2.06 Å (I–O–V 132 to 143°). O9 and O13 have 1 I at 1.83 to 1.86 Å and 1 V at 2.44 Å (I–O–V 131 to 140°). O11 and O14 have 1 V at 1.61 to 1.63 Å. O15 has 2 V at 1.71 and 2.02 Å (167° apart). O16 has 2 V at 1.73 and 2.05 Å (138° apart). The shortest Ag–Ag distance is 3.48 Å and V–V 3.53 Å.", "DFT ends in this structure both from the starting structure and from a learned potential's guess.", "Formation energy: −0.824 eV per atom, from fcc Ag (space group Fm-3m), bcc V (space group Im-3m), solid I₂ (space group Cmce) and O₂ molecules.", "Magnetism: no moments survive from a start with parallel spins.", "Band gap (BLYP): 1.33 eV, direct, at Γ."]}, "run_times": {"this_calculation": ["The learned potential PET-OMat, first guess at the structure, which DFT may not use (192 atoms): 44 s on 4 vCPUs (AMD EPYC).", "BLYP single point, 3 runs (192 atoms): from 2.0 min to 4.0 min (both of those: 4 k-points, spin-polarised) on 16 vCPUs (AMD EPYC), summing to 8.7 min.", "BLYP relaxation, 3 runs (192 atoms, 4 k-points): from 89 s (2 steps) to 6.9 min (13 steps) on 16 vCPUs, summing to 12 min.", "BLYP single point with band energies, 2 runs (192 atoms, 4 k-points): 1.7 min (bands at 6 k-points) and 3.6 min (bands at 20 k-points) on 16 vCPUs (AMD EPYC).", "Together these used 7.0 vCPU-hours."]}}